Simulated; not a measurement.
{"formula": "CuSiO3·H2O", "space_group": "R-3", "property": "the elastic constants, and the bulk, shear and Young's moduli, in a hybrid", "method": {"name": "small strains in a hybrid, starting from the crystal as relaxed in r²SCAN0", "program": "dft", "run_in": "r²SCAN0", "as_run": ["The DFT code strained the relaxed crystal in r²SCAN0. Its stresses aren't corrected for its coarse k-mesh, since we make no such correction for a magnetic insulator."], "in_general": "The crystal is strained slightly along each independent direction, in the hybrid that relaxed it and its own magnetic order. Each cell's atoms are relaxed on a coarse k-mesh, and r²SCAN's change of stress on a fine one corrects for that, except in a magnetic or correlated insulator, or where a strain nearly closes r²SCAN's gap. The moduli are Hill's means at 0 K. The DFT code relaxes the crystal and each strained cell's atoms, and gives the stresses. Our own scripts combine them and fit the constants."}, "notes": ["The DFT code strained the relaxed crystal in r²SCAN0. Its stresses aren't corrected for its coarse k-mesh, since we make no such correction for a magnetic insulator."], "values": {"bulk_modulus_in_GPa": 105, "shear_modulus_in_GPa": 48, "Young's_modulus_in_GPa": 124}, "structure": {"cell": {"a": 14.524, "c": 7.715}, "sites": [["Cu", "18f", 0.0025, 0.4061, 0.4359], ["H", "18f", 0.0303, 0.1533, 0.9498], ["H", "18f", 0.0611, 0.8854, 0.1912], ["Si", "18f", 0.041, 0.8243, 0.5412], ["O", "18f", 0.0179, 0.7194, 0.4364], ["O", "18f", 0.0408, 0.859, 0.0742], ["O", "18f", 0.0659, 0.5588, 0.3813], ["O", "18f", 0.0717, 0.1802, 0.4162]], "relaxed_in": "r²SCAN0", "starting_structure": "a measured one from the Crystallography Open Database"}, "notes_on_the_results": {"notes": ["Elastic constants in GPa (atoms relaxed under strains of about 1%, x along a and y in the plane of a and b): C₁₁ = 169, C₁₂ = 77.8, C₁₃ = 65.7, C₃₃ = 188, C₄₄ = 48.0, C₁₄ = 11.5, C₁₅ = 6.4.", "A polycrystal, by Hill's mean: bulk modulus 105 GPa, shear modulus 47.5 GPa, Young's modulus 124 GPa, Poisson's ratio 0.30."]}, "run_times": {"this_calculation": ["r²SCAN0 relaxation in a fixed cell for the elastic constants, 5 runs (48 atoms, 2×2×2 k-mesh, spin-polarised): from 70 s (5 steps) to 1.9 min (7 steps) on 16 vCPUs (AMD EPYC), summing to 8.1 min."]}}